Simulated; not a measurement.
{"formula": "LaCu2", "space_group": "P6/mmm", "property": "relaxed structure and ground state", "method": {"name": "r²SCANh", "program": "dft", "in_general": "The crystal is relaxed with density functional theory in a plane-wave PAW code, using r²SCANh, a hybrid of r²SCAN with a tenth of exact exchange, with spin. DFT starts from a learned potential's guess (PET-MAD or PET-OMat) where that lies near the starting structure, and from the starting structure too where the guess goes far. A few collinear magnetic orders are tried wherever a moment survives, and the relaxation keeps the starting symmetry unless such an order lowers it. All this is at 0 K, for perfectly ordered crystals, without zero-point energy, spin–orbit coupling, a Hubbard U or long-range dispersion forces. Here r²SCAN relaxes each crystal first and searches its magnetic orders. r²SCANh then relaxes it again on a coarser k-mesh, and its energy is corrected to the usual mesh by the change that r²SCAN shows between the two. That leaves an error of about 2 meV per atom in an insulator, and up to 20 in a metal. Where both functionals give a crystal no moments and a gap of over 0.15 eV, and r²SCAN shows that the coarser mesh displaces its structure, that is corrected in the same way."}, "notes": ["r²SCANh began from r²SCAN's result, and ran on a coarser k-mesh. Its energy is corrected to the usual mesh by the change that r²SCAN shows between the two, which in a metal leaves it uncertain by 5 to 20 meV per atom."], "values": {"volume_Å3_per_atom": 20.75, "density_g_per_cm3": 7.09, "formation_energy_eV_per_atom": -0.196, "band_gap_eV": 0.0, "magnetic_order": "none"}, "structure": {"cell": {"a": 4.315, "c": 3.861}, "sites": [["La", "1a", 0, 0, 0], ["Cu", "2d", "1/3", "2/3", 0.5]], "relaxed_in": "r²SCANh", "starting_structure": "a measured one from the Crystallography Open Database", "before_relaxation": {"space_group": "P6/mmm", "cell": {"a": 4.345, "c": 3.819}, "sites": [["La", "1a", 0, 0, 0], ["Cu", "2d", "1/3", "2/3", 0.5]]}}, "measured": ["Measured at an unlisted temperature: a = 4.345 Å and c = 3.819 Å (Cirafici and Palenzona, Journal of the Less-Common Metals 53, 199, 1977; COD 1524225). The relaxed volume is 0.3% smaller."], "notes_on_the_results": {"notes": ["Relaxed LaCu₂: space group P6/mmm, 3 atoms in the primitive cell, 20.75 Å³ per atom, 7.09 g/cm³", "Neighbours: La has 12 Cu at 3.15 Å and 2 La at 3.86 Å. Cu has 3 Cu at 2.49 Å and 6 La at 3.15 Å.", "Formation energy: −0.196 eV per atom, from double hcp La (space group P6_3/mmc) and fcc Cu (space group Fm-3m).", "Magnetism: no moments. No lower state with moments came from a search in r²SCAN.", "r²SCAN had relaxed the crystal to 20.64 Å³ per atom.", "Band gap (r²SCANh): none, so it is a metal."]}, "run_times": {"this_calculation": ["r²SCAN single point, 12 runs: from 2 s (3 atoms, 640 k-points, light settings) to 25 s (3 atoms, 576 k-points, spin-polarised, light settings) on 4 vCPUs, summing to 2.3 min.", "r²SCAN relaxation (3 atoms, 810 k-points, 5 steps): 33 s on 4 vCPUs (Intel Xeon).", "r²SCAN relaxation (3 atoms, 4,352 k-points, 5 steps): 18 s on 16 vCPUs (AMD EPYC).", "r²SCANh relaxation (3 atoms, 392 k-points, 4 steps): 88 s on 16 vCPUs (AMD EPYC).", "Together these used 40 vCPU-minutes."]}}